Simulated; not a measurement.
{"series": "Crystals of M(C8H10)(acac)2 (C8H10 is C1=CC2C=CC1CC2; acac is CC(=O)C=C(C)[O-])", "what_changes": "the metal M, or the crystal's form", "about": "These values are gathered from the members' own records, and the series may have further members that aren't given here. A pair of members is compared in the methods that have both. The methods disagree on it if two put it in opposite orders, each by more than any stated margin, and it's otherwise too close to tell if one is within that margin. Signs are counted likewise. A percentage is null where the mean size is within the margin. Agreement between methods doesn't show that they're right.", "quantities": [{"quantity": "the static energy of sublimation, in kJ/mol", "methods_and_checks": ["Plane-wave PAW DFT in VASP 6.6.1, at 520 eV, without spin–orbit coupling. rev-vdW-DF2 relaxed the crystal, with its cell and in its starting symmetry unless a mode at Γ proved clearly unstable, and the free molecule. r²SCAN-D4, r²SCAN+rVV10 and, in all but the dearest crystals, PBE0-D4 are single points on those structures. The compound is taken to stay this crystal and to evaporate whole: melting, other crystal forms, the loss of a ligand and decomposition weren't calculated, so a value doesn't show that it can be sublimed. In a check against measurements, rev-vdW-DF2 met our marks for enthalpies and temperatures, but missed our mark for changes between like compounds. They're mostly halides, carbonyls, cyclopentadienyls and β-diketonates, with no amide or alkoxide. Some vibrations, single points and gases' shapes were redone after its first scores. On 69 measured crystals the enthalpy's mean error was 13% in rev-vdW-DF2, 13% in r²SCAN-D4, 19% in r²SCAN+rVV10 and 11% in PBE0-D4, with biases of +8%, +3%, +17% and +3%. Part of that is the measurements', as two of one compound differ by 13% on average, in the 39 that have several. In rev-vdW-DF2 the change between 92 like pairs was off by 14 kJ/mol (81% of its mean size), with the right sign in 40 of the 53 changes of 10 kJ/mol or more. On 29, the kelvins at which a measured pressure is reached were off by 8%, 12%, 8% and 12%, in that order of methods, and the pressures by a mean 1.0, 1.6, 1.0 and 1.7 powers of ten. For the 16 metal-organics, hypothetical packings included, log10 of the calculated pressure over the measured one averaged +1.2, +1.9, +0.1 and +2.4, and 9 M(acac)3's entropies of sublimation were 12 to 20% too high, which r²SCAN+rVV10's high enthalpies offset. Hypothetical packings were off by 24% in 25 enthalpies and 15% in 6 temperatures, in rev-vdW-DF2. The worst temperature, ZrBr4's, was off by -44%."], "members": [{"member": "Ru(C8H10)(acac)2 in P2_1, COD 4084661", "rev-vdW-DF2": 128.5, "r²SCAN-D4": 115.5, "r²SCAN+rVV10": 133.7, "PBE0-D4": 113.7}, {"member": "Os(C8H10)(acac)2 in P2_1, hypothetical, packed as its analogue in COD 4084661", "rev-vdW-DF2": 127.9, "r²SCAN-D4": 114.9, "r²SCAN+rVV10": 132.4, "PBE0-D4": 114.3}], "agreement": {"margin": 2.0, "all methods": {"on_each_member's_sign": {"agree": 2, "disagree": 0}, "on_each_pair's_order": {"agree": 0, "disagree": 0, "too_close_to_tell": 1}}, "r²SCAN-D4 against rev-vdW-DF2": {"on_each_member's_sign": {"agree": 2, "disagree": 0}, "on_each_pair's_order": {"agree": 0, "disagree": 0, "too_close_to_tell": 1}, "mean_difference": -13.0, "mean_absolute_difference_as_percent_of_the_mean_size": 10.1, "mean_absolute_difference_in_changes_between_members_as_percent_of_their_mean_size": null}, "r²SCAN+rVV10 against rev-vdW-DF2": {"on_each_member's_sign": {"agree": 2, "disagree": 0}, "on_each_pair's_order": {"agree": 0, "disagree": 0, "too_close_to_tell": 1}, "mean_difference": 4.85, "mean_absolute_difference_as_percent_of_the_mean_size": 3.8, "mean_absolute_difference_in_changes_between_members_as_percent_of_their_mean_size": null}, "PBE0-D4 against rev-vdW-DF2": {"on_each_member's_sign": {"agree": 2, "disagree": 0}, "on_each_pair's_order": {"agree": 0, "disagree": 0, "too_close_to_tell": 1}, "mean_difference": -14.2, "mean_absolute_difference_as_percent_of_the_mean_size": 11.1, "mean_absolute_difference_in_changes_between_members_as_percent_of_their_mean_size": null}}}]}